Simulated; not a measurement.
{"formula": "FePd2Se6", "space_group": "C2/m", "property": "band gap", "method": {"name": "HSE06, without phonons or spin–orbit coupling", "program": "dft", "known_error": "In our tests HSE06 left no gap in two magnets that are measured to have one of about 1 eV or more."}, "notes": ["The calculation keeps the crystal's symmetry, so it could miss a gap that needs orbitals or charges to order, or atoms to pair.", "The remaining notes are on the crystal's structure and ground state.", "Without a U, r²SCAN+rVV10 can turn an insulating sulfide or selenide with moments into a metal, as r²SCAN did GaV₄S₈ in our tests, though most such metals had no gap in HSE06 either.", "r²SCAN+rVV10 can give a metal moments that are too large, or that the real one lacks, and can choose the wrong order."], "caution": "The crystal's structure or ground state is in some doubt; see the notes after the results.", "values": {"band_gap_eV": 0.0}, "structure": {"cell": {"a": 11.399, "b": 3.633, "c": 11.806, "beta": 128.32}, "sites": [["Fe", "2a", 0, 0, 0], ["Pd", "4i", 0.3353, 0, 0.6691], ["Se", "4i", 0.0901, 0, 0.4205], ["Se", "4i", 0.2388, 0, 0.24], ["Se", "4i", 0.4213, 0, 0.0783]], "relaxed_in": "r²SCAN+rVV10", "starting_structure": "a calculated one from the Alexandria database"}, "ground_state": {"method": "r²SCAN+rVV10", "program": "dft", "energy_above_hull_meV_per_atom": 67, "band_gap_eV": 0.0, "magnetic_order": "antiferromagnetic"}, "notes_on_the_results": {"notes": ["The valence and conduction bands overlap, by at least 0.55 eV.", "The remaining notes are on the crystal's structure and ground state.", "In its magnetic order, a distortion strains the crystal by up to 0.6% and shifts atoms by up to 0.02 Å, which is averaged out in the structure that is given."]}, "run_times": {"this_property": ["HSE06 single point with band energies, 2 runs (18 atoms, 60 k-points, bands at 11 k-points, spin-polarised): 3.4 to 6.8 min each on 32 vCPUs.", "PBEsol+U single point, 6 runs (18 atoms, 8 k-points, spin-polarised): 8 to 20 s each on 4 vCPUs (AMD EPYC), summing to 77 s.", "PBEsol+U search for the lowest filling of the orbitals (18 atoms, 8 k-points, spin-polarised, light settings): 84 s on 4 vCPUs (AMD EPYC).", "Together these used 5.7 vCPU-hours."]}}